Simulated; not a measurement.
{"material": "amorphous SiO₂/largely crystalline HfO₂ with an oxide layer of 75% Tc and 25% Zr", "family": "dipole layers between amorphous silica and largely crystalline hafnia", "design": {"dopant": "Tc", "codopant": "Zr", "share": 25}, "added_cations_1e14_per_cm2": {"Tc": 5.44, "Zr": 1.81}, "method": "Learned potentials made this structure. NEP89 quenched the two films, and PET-MAD relaxed them, and then, with every mass set to 25 u, melted the middle of the stack at 5000 K, held it at 3200 K for 4.5 ps, cooled it to 1400 K in 9 ps and then to 100 K, and relaxed it. r²SCAN at 500 eV (PAW, Γ point, dipole correction) then relaxed it for up to 12 steps, towards 0.12 eV/Å. Atoms tagged 0 stayed where the potentials put them, and those tagged 2 moved as one body. The undoped stacks' and crystalline oxides' values were calculated beforehand in the DFT code, with the same PAW files. A threshold shift is the vacuum step of a blank, which is the same stack with a layer of HfO₂, less this stack's. In trials with Tc alone, no chain of bonds joined the silica to the hafnia in 8 of 11 cells. The shift of such a cell is that of two separate faces with the oxide between them, and not of a bonded gate stack.", "check_against_measurements": "This method missed its check: for six elements, differences between mean shifts were 0.32 V off, where 0.25 was allowed and predicting no change gives 0.44. That supports a large change's direction, and not its size. The other quantities are unchecked. No measured shift was compared for Tc. No measured shift was compared for Zr.", "limits": "There is no silicon channel, gate metal or fixed charge, and the layer was put at the interface by hand. The potentials have no explicit long-range electrostatics. PET-MAD's energies favour large dipoles more than r²SCAN's do, so it probably exaggerates differences between layers. The slab's free faces can set its gap. The melt's height is fixed by an assumed volume for each oxide, which the added thickness mostly repeats.", "note": "This is one small glass. Its step scatters from glass to glass by 0.6 to 1.2 V, depending on the layer, so only the mean of many is a prediction. A state's shares are as the DFT code divides it among the atoms, and another division would give other shares.", "zero_of_the_shifts": "The blank only adds HfO₂ to HfO₂, which should shift nothing, yet its vacuum step lies 0.26 ± 0.05 V from that of the stack with no layer, for an unknown cause. So the zero of these shifts is unsure by about that much, and those from the blank were mostly more negative than the measured ones. This layer's mean shift is negative from the blank and positive from the stack with no layer, so the calculation doesn't show which way it moves a threshold.", "left_out_of_the_mean_because": "the gap was under 0.2 eV", "r2SCAN": {"vacuum_step_hafnia_less_silica_eV": -2.966, "slab_gap_eV": 0.018, "highest_filled_state_shares": {"Si": 0.04, "O": 0.96, "Hf": 0.0, "Tc": 0.0, "Zr": 0.0}, "lowest_empty_state_shares": {"Si": 0.01, "O": 0.45, "Hf": 0.02, "Tc": 0.52, "Zr": 0.01}, "threshold_shift_V": 0.661, "largest_force_left_eV_per_angstrom": 0.236, "dopants": {"Tc": {"effective_coordination_number": 4.04, "oxygen_bond_angstrom": 1.738, "share_of_its_oxygens_on_Si": 0.08, "share_of_its_oxygens_on_Hf": 0.42}, "Zr": {"effective_coordination_number": 5.18, "oxygen_bond_angstrom": 2.059, "share_of_its_oxygens_on_Si": 0.45, "share_of_its_oxygens_on_Hf": 0.18}}, "Si_O_Si_bridges": 44, "oxygens_on_one_Si": 8, "O_O_bonds": 0}, "structure_from_the_learned_potentials": {"cell_angstrom": [10.5, 10.5, 32.0], "elements": "Si O Si Si Si O O Si O O Si O O O O O Si O Si O O O O Si O Si Si O O O O Si O O O Si Si Si O O O Si Si Si Si O Si O O O O O O Si O O Si O O O O O O O O O Si O O Si O O Hf Hf O O O O Hf O Hf O O O O O O O Hf O O O O Hf Hf O O O Hf Hf O O Hf Hf O O O Hf O O O O O O O Hf Hf O Hf O O O O O O O O Hf O Hf O Hf Hf O O Hf O Hf O Hf O Hf Hf O O O O Tc O Tc O O O O Zr O O O Tc O O O O O Tc Tc O O Tc Zr O O O O O O O", "tags": "000101000001100001110101011000110100001110110110101011000011010011101011212221211122111211212222122122212211221122212211112211121211211221221111111111111111111111111111111111111", "positions_angstrom": [[4.517, 4.554, 6.346], [3.075, 4.313, 7.039], [4.161, 9.939, 6.363], [8.95, 0.092, 12.913], [8.043, 7.101, 6.429], [4.301, 0.325, 10.347], [4.951, 3.144, 5.689], [3.866, 0.668, 8.844], [1.1, 3.578, 8.706], [8.564, 9.489, 8.794], [5.426, 1.963, 6.706], [0.101, 0.28, 10.196], [1.479, 2.109, 11.581], [9.339, 2.092, 8.434], [1.422, 2.11, 6.599], [8.844, 5.83, 5.832], [1.598, 0.598, 7.179], [0.961, 6.021, 17.703], [3.712, 9.61, 11.259], [8.336, 10.386, 11.399], [9.036, 8.365, 6.491], [4.117, 5.509, 11.289], [6.899, 2.22, 7.272], [8.882, 1.256, 15.465], [2.257, 0.732, 8.658], [5.757, 5.791, 11.286], [9.34, 9.769, 10.244], [7.51, 6.721, 7.926], [4.508, 1.939, 8.06], [8.569, 0.456, 6.537], [3.572, 8.098, 10.588], [10.442, 7.002, 11.441], [5.689, 4.797, 7.453], [0.031, 5.539, 15.176], [2.621, 10.382, 6.144], [6.006, 6.187, 8.225], [9.541, 4.578, 6.548], [8.461, 1.982, 7.053], [5.984, 6.981, 12.378], [5.934, 6.279, 9.785], [10.034, 8.384, 10.759], [9.264, 9.726, 7.327], [3.089, 6.796, 11.479], [9.453, 5.844, 13.942], [1.624, 3.633, 7.153], [2.233, 10.02, 11.699], [1.014, 0.604, 11.547], [5.227, 0.574, 5.891], [10.22, 6.982, 13.064], [0.638, 4.596, 6.288], [9.11, 4.555, 13.032], [5.017, 7.252, 7.504], [0.05, 0.099, 12.789], [4.902, 7.946, 13.18], [9.304, 4.631, 8.181], [4.519, 5.859, 5.355], [5.155, 7.275, 5.878], [0.322, 10.137, 7.372], [8.356, 9.346, 13.764], [4.766, 9.412, 12.487], [6.736, 7.377, 5.494], [1.505, 6.54, 11.206], [4.384, 8.617, 5.456], [4.37, 9.854, 8.002], [9.323, 5.985, 10.858], [9.362, 3.49, 10.568], [8.64, 4.639, 11.459], [8.979, 3.137, 6.031], [3.434, 7.242, 13.026], [10.008, 3.449, 9.066], [3.594, 6.324, 18.974], [8.146, 6.419, 14.671], [3.573, 2.928, 25.125], [1.809, 6.605, 22.494], [8.816, 1.517, 24.64], [3.575, 1.556, 26.599], [1.826, 4.046, 24.823], [5.182, 8.234, 17.912], [0.074, 2.932, 25.12], [7.065, 2.695, 22.972], [5.394, 1.277, 22.56], [5.51, 8.112, 14.655], [5.321, 1.518, 24.639], [3.571, 6.816, 26.57], [3.502, 0.278, 22.359], [0.047, 7.932, 22.998], [2.36, 6.928, 15.341], [1.828, 9.303, 24.811], [3.739, 3.768, 21.084], [8.833, 10.436, 21.026], [7.073, 4.376, 26.644], [3.25, 3.52, 18.954], [3.57, 4.374, 26.645], [0.076, 8.186, 25.091], [5.321, 5.524, 26.209], [8.822, 4.043, 24.828], [3.358, 8.865, 19.561], [3.579, 9.612, 26.629], [8.826, 0.262, 26.217], [1.687, 7.328, 19.235], [5.321, 4.044, 24.833], [0.075, 4.376, 26.638], [7.076, 8.183, 25.095], [10.483, 9.217, 21.328], [0.072, 6.816, 26.563], [5.319, 6.771, 24.617], [3.639, 7.748, 22.978], [8.8, 6.484, 22.517], [5.33, 9.301, 24.814], [1.826, 6.776, 24.613], [5.324, 10.198, 21.013], [7.614, 8.708, 16.934], [7.07, 1.558, 26.601], [0.078, 9.614, 26.629], [0.075, 1.557, 26.59], [8.859, 1.337, 22.519], [3.577, 8.184, 25.093], [7.07, 6.816, 26.572], [7.202, 9.197, 21.346], [3.638, 2.682, 22.928], [7.539, 3.402, 18.754], [0.058, 2.738, 22.963], [8.817, 6.772, 24.614], [7.08, 9.613, 26.634], [8.838, 7.927, 21.151], [1.697, 8.037, 21.128], [7.089, 0.172, 22.779], [1.825, 5.524, 26.202], [5.416, 2.563, 21.005], [7.071, 2.93, 25.126], [3.424, 5.316, 22.351], [7.11, 3.943, 21.296], [8.823, 5.524, 26.204], [10.265, 3.561, 18.859], [6.946, 7.9, 22.934], [5.328, 0.262, 26.218], [1.829, 1.52, 24.638], [0.011, 4.072, 21.177], [8.826, 9.301, 24.812], [1.829, 0.262, 26.215], [8.985, 2.764, 16.257], [1.733, 1.48, 22.517], [5.226, 6.508, 22.484], [0.196, 8.837, 19.228], [7.571, 0.545, 16.08], [7.305, 9.189, 19.29], [5.375, 5.07, 20.819], [8.911, 3.725, 17.799], [8.744, 5.185, 20.893], [3.528, 10.316, 20.471], [8.842, 2.716, 21.071], [6.986, 4.7, 11.469], [9.058, 0.45, 18.285], [1.83, 8.389, 17.377], [0.468, 9.885, 17.451], [10.277, 8.178, 16.0], [1.794, 2.937, 21.084], [6.224, 0.809, 18.257], [2.697, 2.48, 17.637], [3.774, 1.058, 19.38], [6.314, 5.901, 18.338], [10.216, 0.456, 15.899], [5.696, 7.6, 20.666], [1.716, 0.146, 20.792], [0.912, 6.839, 16.142], [5.225, 6.974, 19.006], [1.285, 5.649, 20.47], [7.019, 5.366, 22.754], [7.496, 10.275, 17.909], [7.445, 8.22, 15.017], [8.634, 1.413, 13.868], [4.019, 2.004, 16.738], [1.637, 1.036, 17.911], [0.078, 5.384, 22.727], [0.13, 0.213, 22.751], [1.803, 3.472, 16.626], [8.805, 5.335, 17.386]]}, "structure_after_r2SCAN": {"cell_angstrom": [10.5, 10.5, 32.0], "elements": "Si O Si Si Si O O Si O O Si O O O O O Si O Si O O O O Si O Si Si O O O O Si O O O Si Si Si O O O Si Si Si Si O Si O O O O O O Si O O Si O O O O O O O O O Si O O Si O O Hf Hf O O O O Hf O Hf O O O O O O O Hf O O O O Hf Hf O O O Hf Hf O O Hf Hf O O O Hf O O O O O O O Hf Hf O Hf O O O O O O O O Hf O Hf O Hf Hf O O Hf O Hf O Hf O Hf Hf O O O O Tc O Tc O O O O Zr O O O Tc O O O O O Tc Tc O O Tc Zr O O O O O O O", "tags": "000101000001100001110101011000110100001110110110101011000011010011101011212221211122111211212222122122212211221122212211112211121211211221221111111111111111111111111111111111111", "positions_angstrom": [[4.517, 4.554, 6.346], [3.075, 4.313, 7.039], [4.161, 9.939, 6.363], [8.841, -0.132, 12.986], [8.043, 7.101, 6.429], [4.247, 0.309, 10.362], [4.951, 3.144, 5.689], [3.866, 0.668, 8.844], [1.1, 3.578, 8.706], [8.564, 9.489, 8.794], [5.426, 1.963, 6.706], [0.034, 0.224, 10.27], [1.281, 2.134, 11.664], [9.339, 2.092, 8.434], [1.422, 2.11, 6.599], [8.844, 5.83, 5.832], [1.598, 0.598, 7.179], [0.294, 5.452, 17.971], [3.616, 9.625, 11.282], [8.252, 10.313, 11.451], [9.036, 8.365, 6.491], [3.99, 5.519, 11.246], [6.899, 2.22, 7.272], [8.536, 0.621, 15.689], [2.257, 0.732, 8.658], [5.635, 5.767, 11.253], [9.266, 9.716, 10.284], [7.51, 6.721, 7.926], [4.508, 1.939, 8.06], [8.569, 0.456, 6.537], [3.378, 8.121, 10.629], [10.307, 6.926, 11.524], [5.689, 4.797, 7.453], [-0.359, 5.268, 15.296], [2.621, 10.382, 6.144], [6.006, 6.187, 8.225], [9.541, 4.578, 6.548], [8.461, 1.982, 7.053], [5.844, 6.927, 12.379], [5.872, 6.319, 9.784], [9.921, 8.342, 10.886], [9.264, 9.726, 7.327], [2.946, 6.783, 11.496], [9.239, 5.664, 13.952], [1.624, 3.633, 7.153], [2.187, 10.124, 11.806], [0.892, 0.597, 11.63], [5.227, 0.574, 5.891], [10.128, 6.769, 13.152], [0.638, 4.596, 6.288], [8.922, 4.4, 13.006], [5.017, 7.252, 7.504], [-0.07, 0.08, 12.87], [4.774, 7.897, 13.177], [9.304, 4.631, 8.181], [4.519, 5.859, 5.355], [5.155, 7.275, 5.878], [0.322, 10.137, 7.372], [8.352, 8.991, 13.686], [4.678, 9.367, 12.489], [6.736, 7.377, 5.494], [1.368, 6.499, 11.244], [4.384, 8.617, 5.456], [4.37, 9.854, 8.002], [9.162, 5.959, 10.913], [9.309, 3.478, 10.549], [8.498, 4.572, 11.429], [8.979, 3.137, 6.031], [3.294, 7.209, 13.054], [10.008, 3.449, 9.066], [2.855, 5.585, 19.403], [7.911, 6.266, 14.608], [2.796, 2.265, 25.51], [1.024, 5.945, 22.876], [8.039, 0.854, 25.025], [2.798, 0.893, 26.984], [1.048, 3.383, 25.208], [4.506, 7.407, 18.292], [-0.703, 2.269, 25.505], [6.299, 2.031, 23.367], [4.626, 0.602, 22.958], [5.375, 8.076, 14.651], [4.544, 0.855, 25.024], [2.794, 6.153, 26.955], [2.72, -0.354, 22.751], [-0.748, 7.279, 23.362], [1.999, 6.396, 15.777], [1.051, 8.64, 25.196], [2.965, 3.11, 21.484], [8.065, 9.783, 21.378], [6.296, 3.714, 27.029], [2.558, 2.846, 19.375], [2.793, 3.711, 27.03], [-0.701, 7.523, 25.476], [4.544, 4.861, 26.594], [8.044, 3.38, 25.213], [2.674, 8.146, 19.965], [2.802, 8.949, 27.014], [8.049, -0.401, 26.602], [0.968, 6.664, 19.606], [4.544, 3.381, 25.218], [-0.702, 3.714, 27.023], [6.299, 7.52, 25.48], [9.711, 8.538, 21.651], [-0.705, 6.153, 26.948], [4.542, 6.108, 25.002], [2.878, 7.099, 23.356], [8.024, 5.843, 22.896], [4.553, 8.638, 25.199], [1.048, 6.113, 24.998], [4.557, 9.49, 21.492], [6.894, 7.865, 17.16], [6.293, 0.895, 26.986], [-0.7, 8.951, 27.014], [-0.702, 0.894, 26.975], [8.099, 0.674, 22.894], [2.8, 7.521, 25.478], [6.293, 6.154, 26.957], [6.446, 8.556, 21.714], [2.86, 2.04, 23.323], [6.785, 2.694, 19.088], [-0.721, 2.073, 23.347], [8.04, 6.11, 24.999], [6.303, 8.95, 27.02], [8.064, 7.269, 21.483], [0.941, 7.38, 21.514], [6.346, -0.483, 23.164], [1.048, 4.861, 26.587], [4.65, 1.905, 21.417], [6.293, 2.267, 25.511], [2.642, 4.674, 22.732], [6.335, 3.292, 21.711], [8.046, 4.861, 26.589], [9.492, 2.913, 19.242], [6.193, 7.252, 23.311], [4.551, -0.401, 26.603], [1.052, 0.857, 25.023], [-0.767, 3.422, 21.555], [8.048, 8.638, 25.197], [1.052, -0.401, 26.6], [8.243, 1.99, 16.666], [0.971, 0.828, 22.897], [4.454, 5.864, 22.875], [-0.48, 8.16, 19.565], [7.387, -0.47, 16.059], [6.473, 8.672, 19.618], [4.599, 4.425, 21.223], [8.161, 3.016, 18.149], [7.96, 4.535, 21.291], [2.781, 9.623, 20.854], [8.06, 2.063, 21.454], [6.842, 4.643, 11.418], [8.444, -0.439, 18.444], [1.278, 7.776, 17.789], [-0.128, 9.266, 17.751], [9.773, 7.753, 16.313], [1.019, 2.284, 21.475], [5.636, -0.006, 17.902], [2.0, 1.873, 18.01], [3.18, 0.316, 19.749], [5.591, 5.073, 18.803], [9.944, 0.03, 16.207], [5.019, 6.907, 21.022], [1.006, -0.499, 21.097], [0.493, 6.385, 16.472], [4.507, 6.179, 19.416], [0.51, 4.993, 20.852], [6.244, 4.713, 23.157], [6.864, 9.372, 18.072], [7.289, 8.082, 15.042], [8.397, 1.003, 14.128], [3.304, 1.45, 17.065], [1.021, 0.42, 18.373], [-0.701, 4.725, 23.114], [-0.612, -0.454, 23.068], [1.034, 2.854, 17.06], [8.052, 4.595, 17.631]]}, "run_times": ["melt and quench of 2 cells with the learned potential PET-MAD, 64 runs (177 atoms): 2,389 to 5,946 s each on 4 vCPUs (AMD EPYC, Intel Xeon).", "r²SCAN relaxation, 128 runs (177 atoms): 175 to 1,146 s each on 16 vCPUs (AMD EPYC, Intel Xeon).", "HSE06 single point, 2 runs (177 atoms): 829 to 1,433 s each on 16 vCPUs (AMD EPYC, Intel Xeon)."]}